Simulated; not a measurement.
{"material": "amorphous La₁₇Ta₁₃Bi₁₂Te₅₈ oxide", "family": "optical oxide films and glasses", "design": {"base": "Te", "second": "Ta", "second_percent": 13, "third": "La", "third_percent": 17, "fourth": "Bi", "fourth_percent": 12}, "nominal_atomic_percent": {"Bi": 4.11, "La": 5.82, "O": 65.75, "Ta": 4.45, "Te": 19.86}, "method": "The learned potential PET-MAD-S 1.6 cooled 6 melts of about 98 atoms (starting temperature 3000 to 3200 K) at 65 to 71 K/ps, with its pressure corrected to DFT's, to 45% of their starting temperature, and then to 300 K in a few ps. r²SCAN+rVV10 then relaxed each glass's atoms and volume at 0 K. Springs kept the hot anions from pairing. So fast a quench leaves more disorder than a real glass has, and the composition may really crystallise or unmix. VASP then calculated the cells in r²SCAN+rVV10 at one k-point, without spin. A cell counts as relaxed if no force is over 0.15 eV/Å. A learned potential proposes how the ions follow a strain or a field, and directions in which it slides are pinned. That can leave one cell's modulus a fifth too high. The moduli are Voigt's averages, an upper bound. Neighbours are counted within 1.32 times the cation's usual distance to its three nearest anions, and their means are over the cations. The mean bond length averages each kind of bond's median. The formation energy is from the elements' crystals and molecules, whose runs had their own cutoff and k-meshes, with no correction. The electrons' responses are plain r²SCAN's. The spectrum is of independent electrons on a finer mesh, with the empty bands raised by HSE06's shift. Tauc's line is fitted where α is 30,000 to 200,000 per cm, and no gap is given where it ends well below the cells' lowest transitions. The index is at 633 nm, from ε∞ in a finite field, with that spectrum's dispersion.", "check_against_measurements": {"summary": "Against measurements on dense films and bulk glasses of oxides and oxynitrides, this method's mean error, and its root-mean-square error in a change, were: density 1% low and 5% (45 cases); Young's modulus 18% low and 21% (29 cases); index 1% high and 3% (34 cases); dielectric constant κ 3% low and 37% (76 cases); Tauc gap 13% low and 23% (31 cases, and 1 with no value). Over amorphous materials of all sorts, they were 1% high and 2% for 50 bond lengths, and 1% high and 13% for 53 coordination numbers. No formation energy or thermal conductivity was compared.", "properties": {"density": {"bar": "met", "least_change_taken_as_resolved": "12%"}, "Young's modulus": {"bar": "missed, with an error in a change of 21% (23% among films), against a bar of 11% and 64% for predicting no change", "least_change_taken_as_resolved": "26%"}, "refractive index": {"bar": "missed, with an error in a change of 4.1% among films, against a bar of 3.5% and 19% for predicting no change", "least_change_taken_as_resolved": "7%"}, "dielectric constant κ": {"bar": "missed, with an error in a change of 37% (45% among films), against a bar of 15% and 90% for predicting no change", "least_change_taken_as_resolved": "57%"}, "Tauc gap": {"bar": "missed, with an error in a change of 23%, against a bar of 9% and 39% for predicting no change", "least_change_taken_as_resolved": "26%"}, "mean bond length": {"bar": "missed, with an error in a change of 2.7% among films, against a bar of 2% and 22% for predicting no change", "least_change_taken_as_resolved": "4%"}, "mean coordination number": {"bar": "missed, with an error in a change of 13% (15% among films), against a bar of 10% and 69% for predicting no change", "least_change_taken_as_resolved": "17%"}}}, "density_g_per_cm3": {"mean": 6.297, "standard_error": 0.043, "cells": 6}, "youngs_modulus_gpa": {"mean": 52.259, "standard_error": 2.338, "cells": 6}, "refractive_index": {"mean": 2.154, "standard_error": 0.018, "cells": 3}, "static_dielectric_constant": {"mean": 20.478, "standard_error": 0.798, "cells": 3}, "tauc_gap_ev": {"mean": 3.832, "standard_error": 0.127, "cells": 3}, "mean_coordination": {"mean": 4.93, "standard_error": 0.041, "cells": 6}, "mean_bond_length_angstrom": {"mean": 2.155, "standard_error": 0.006, "cells": 6}, "formation_energy_ev_per_atom": {"mean": -1.872, "standard_error": 0.005, "cells": 6}, "reuss_lower_bound_on_youngs_modulus_gpa": 43.02, "neighbours": {"Bi": {"O": {"number": 6.083, "median_distance_angstrom": 2.372}}, "La": {"O": {"number": 7.735, "median_distance_angstrom": 2.522}}, "O": {"Bi": {"number": 0.378, "median_distance_angstrom": 2.372}, "La": {"number": 0.681, "median_distance_angstrom": 2.522}, "Ta": {"number": 0.396, "median_distance_angstrom": 1.987}, "Te": {"number": 1.111, "median_distance_angstrom": 1.917}}, "Ta": {"O": {"number": 5.885, "median_distance_angstrom": 1.987}}, "Te": {"O": {"number": 3.667, "median_distance_angstrom": 1.917}}}, "spectrum": {"note": "Near and below the gap it includes the defect states that so fast a quench leaves.", "photon_energy_ev": [2.8, 3.3, 3.8, 4.3, 4.8, 5.3, 5.8, 6.3, 6.8], "epsilon_2": [0.0, 0.0, 0.006, 0.41, 1.663, 3.136, 4.591, 5.389, 5.879]}, "notes_on_the_results": {"remarks": ["Cell 1 gave no response to a field. The electrons didn't reach self-consistency.", "HSE06's highest filled and lowest empty levels at Γ, which may be a defect's, lie 4.04, 4.14, 3.96, 3.91 eV apart in the cells. It puts the six levels on each side of the gap 0.87 eV further apart, on average, than r²SCAN does.", "Tauc's line is fitted to the cells' mean r²SCAN spectrum of independent electrons, raised by that much, where α is 30,000 to 200,000 cm⁻¹. α first reaches 10,000 cm⁻¹ at 4.05 eV and 100,000 cm⁻¹ at 4.65 eV.", "The cells' own indices are 2.125, 2.149, 2.187, and those cells' mean density is 6.335 g/cm³."]}, "run_times": ["melt and quench on the learned potential PET-MAD-S 1.6 (with VASP's single points, to correct its pressure), 6 runs (96 to 99 atoms): 6,396 to 6,713 s each on 4 vCPUs (AMD EPYC).", "r²SCAN+rVV10 relaxation in VASP, 6 runs (96 to 99 atoms): 636 to 3,826 s each on 16 vCPUs (AMD EPYC, Intel Xeon).", "r²SCAN response to a field in VASP, with no result: 8,351 s on 16 vCPUs (AMD EPYC).", "r²SCAN+rVV10 elastic constants in VASP, 6 runs (96 to 99 atoms): 763 to 3,165 s each on 16 vCPUs (AMD EPYC, Intel Xeon).", "HSE06 levels in VASP, 4 runs (97 to 99 atoms): 274 to 541 s each on 16 vCPUs (AMD EPYC, Intel Xeon).", "r²SCAN optical spectrum in VASP, 4 runs (97 to 99 atoms): 1,179 to 1,538 s each on 16 vCPUs (AMD EPYC, Intel Xeon).", "r²SCAN response to a field in VASP, 3 runs (97 to 99 atoms): 1,901 to 3,458 s each on 16 vCPUs (AMD EPYC, Intel Xeon).", "r²SCAN+rVV10 force constants in VASP, 3 runs (97 to 99 atoms): 799 to 1,214 s each on 16 vCPUs (AMD EPYC).", "r²SCAN response to a field in VASP (again, by damped steps, as the Born charges had missed their sum rule) (99 atoms): 4,094 s on 16 vCPUs (AMD EPYC)."]}